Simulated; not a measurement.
{"formula": "NbSe2S", "space_group": "P2_1/m", "property": "band gap", "method": {"name": "HSE06, without phonons or spin–orbit coupling", "program": "dft", "known_error": "In our tests HSE06 closed several narrow gaps, of up to 0.3 eV, and an optical one of 0.75 eV. A zero can also be false where the real crystal has a lower symmetry."}, "notes": ["The calculation keeps the crystal's symmetry, so it could miss a gap that needs orbitals or charges to order, or atoms to pair."], "values": {"band_gap_eV": 0.0}, "structure": {"cell": {"a": 5.168, "b": 3.43, "c": 9.28, "beta": 98.08}, "sites": [["Nb", "2e", 0.2116, 0.25, 0.3468], ["Se", "2e", 0.0735, 0.25, 0.8259], ["Se", "2e", 0.5913, 0.25, 0.8269], ["S", "2e", 0.7379, 0.25, 0.4521]], "relaxed_in": "r²SCAN+rVV10", "starting_structure": "a calculated one from the Open Quantum Materials Database"}, "ground_state": {"method": "r²SCAN+rVV10", "program": "dft", "energy_above_hull_meV_per_atom": 21, "band_gap_eV": 0.0, "magnetic_order": "none"}, "run_times": {"this_property": ["HSE06 single point with band energies (8 atoms, 96 k-points, bands at 8 k-points): 25 s on 16 vCPUs (AMD EPYC).", "HSE06 single point (8 atoms, 96 k-points): 17 s on 16 vCPUs (AMD EPYC).", "Together these used 11 vCPU-minutes."]}}